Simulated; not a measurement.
{"formula": "CdTl2SnPo4", "space_group": "I-42m", "property": "relaxed structure and formation energy", "method": {"name": "r²SCAN+rVV10", "program": "our DFT code", "known_error": "On compounds with a large volume per atom in our tests, it missed measured formation enthalpies by 0.06 eV per atom and volumes by 1.7% on average."}, "notes": ["A learned potential took the relaxation's first steps, and DFT finished it. No distortion of lower symmetry was looked for, except any that an order of spins or orbitals brings, so the crystal may be unstable against one.", "The hull is built from a list of measured and predicted phases of these elements, in the same method. Most of those were relaxed by a learned potential and then loosely by DFT, which in a few left the potential's cell as it was.", "Without spin–orbit coupling, which lowers free atoms of Tl, Pb, Bi and Po, the cohesive energy is too high.", "The density takes Po's mass number as 209.", "Our list of phases has no other structure of this formula, so none was compared.", "Nearly all the compounds of Po from which the hull is built are copies of like elements' compounds, so a missing competing phase is likelier than usual.", "Polonium has no stable isotope, so this crystal is radioactive.", "Without spin–orbit coupling, the gap in r²SCAN+rVV10 of a compound of Pb, Bi or Po can be far wider than the real one, as it is in PbTe and Bi₂Te₃.", "With spin–orbit coupling a gap in r²SCAN+rVV10 is usually too narrow, so it needn't be nearer the real one than the gap without."], "caution": "Some of these results are doubtful; see the notes after them.", "structure": {"cell": {"a": 8.662, "c": 7.314}, "sites": [["Cd", "2a", 0, 0, 0], ["Tl", "4c", 0, 0.5, 0], ["Sn", "2b", 0, 0, 0.5], ["Po", "8i", 0.186, 0.186, 0.2573]], "relaxed_in": "r²SCAN+rVV10", "before_relaxation": {"source": "a guess, made by putting other elements into another crystal's structure, with its cell estimated from like compounds, by learned potentials and a fit to DFT's volumes", "space_group": "I-42m", "cell": {"a": 8.751, "c": 7.453}, "sites": [["Cd", "2a", 0, 0, 0], ["Tl", "4c", 0, 0.5, 0], ["Sn", "2b", 0, 0, 0.5], ["Po", "8i", 0.1827, 0.1827, 0.2553]]}}, "values": {"formation_energy_eV_per_atom": -0.251, "energy_above_hull_meV_per_atom": 0, "cohesive_energy_eV_per_atom": 2.66, "band_gap_eV": 0.15, "gap_is_direct": false, "least_direct_gap_eV": 0.35, "density_g_per_cm3": 8.93, "volume_Å3_per_atom": 34.3, "magnetic_order": "none", "formation_energy_with_spin_orbit_eV_per_atom": -0.176, "band_gap_with_spin_orbit_eV": 0.0, "states_at_fermi_level_with_spin_orbit_per_eV_per_atom": 0.012, "dimensions_of_bonding": 3, "is_polar": false, "nearest_neighbours_Å": {"Sn–Po": 2.89, "Cd–Po": 2.96, "Tl–Po": 3.63}, "neighbours": {"Cd": "4 Po at 2.96 Å [tetrahedron, angles 101 to 114°]", "Tl": "8 Po (4 at 3.63 and 4 at 3.68 Å) and 2 Tl at 3.66 Å", "Sn": "4 Po at 2.89 Å [tetrahedron, angles 104 to 112°]", "Po": "1 Sn at 2.89 Å, 1 Cd at 2.96 Å (Sn–Po–Cd 77°) and 4 Tl (2 at 3.63 and 2 at 3.68 Å)"}, "shortest_distances_of_other_pairs_Å": {"Cd–Sn": 3.66, "Po–Po": 3.98}, "lowest_mixture_of_other_formulas": [{"formula": "Tl2SnPo3", "space_group": "Pnma", "share_of_atoms": 0.75, "formation_energy_eV_per_atom": -0.203, "structure_is_by_analogy": true}, {"formula": "CdPo", "space_group": "F-43m", "share_of_atoms": 0.25, "formation_energy_eV_per_atom": -0.304}], "energy_above_that_mixture_meV_per_atom": -23}, "notes_on_the_results": {"notes": ["The values with spin–orbit coupling rest on a further run, with no atom moved. All the others leave it out. In our tests on six compounds, our DFT code and VASP differed by 0.01 eV per atom on average in the coupling's effect on the formation energy. The states at the Fermi level that it has with the coupling are averaged over about 0.1 eV, and the mesh of k-points doesn't resolve so few.", "With a gap as narrow as this crystal's, r²SCAN+rVV10 can put the wrong valley lowest, as it does in Ge.", "The formation energy is relative to hcp Cd, hcp Tl, grey Sn and simple cubic Po.", "The relaxed crystal is itself among the listed phases, one built by analogy with a form of Tl₂CdSnTe₄.", "No moments survive from a start with parallel spins.", "The band gap is indirect, from the zone-boundary point k = (1, 0, 0) to a point near k = (0.5, 0.5, 0.27). The least direct gap lies at a point near k = (0, 0, 0.86). Here k is in the reciprocal axes of the conventional cell.", "With spin–orbit coupling any gap is at most 0.03 eV."]}, "run_times": {"relaxation_and_ground_state": ["The learned potential PET-MAD, first guess at the structure, which DFT may not use (8 atoms): 13 s on 4 vCPUs (Intel Xeon).", "Our DFT code, r²SCAN+rVV10 single point, 3 runs (8 atoms): from 20 s (45 k-points) to 67 s (32 k-points, spin-polarised) on 4 vCPUs (Intel Xeon), summing to 2.1 min.", "Our DFT code, r²SCAN+rVV10 relaxation (8 atoms, 4×4×4 k-mesh, 14 steps): 4.7 min on 4 vCPUs (Intel Xeon).", "Our DFT code, r²SCAN+rVV10 relaxation (8 atoms, 144 k-points, 6 steps): 71 s on 16 vCPUs (Intel Xeon).", "Our DFT code, r²SCAN+rVV10 single point with band energies (8 atoms, 5×5×5 k-mesh, bands at 59 k-points): 30 s on 16 vCPUs (Intel Xeon).", "Our DFT code, r²SCAN+rVV10 single point with band energies, 4 runs (8 atoms, 5×5×5 k-mesh): from 44 s (bands at 20 k-points) to 60 s (bands at 27 k-points) on 4 vCPUs (Intel Xeon), summing to 3.5 min.", "Our DFT code, r²SCAN+rVV10+SOC single point with band energies (8 atoms, 45 k-points, bands at 11 k-points): 36 s on 16 vCPUs (Intel Xeon).", "Our DFT code, r²SCAN+rVV10+SOC single point with density of states (8 atoms, 4×4×4 k-mesh, 8×8×8 k-mesh for the density of states): 1.9 min on 16 vCPUs (Intel Xeon).", "Together these used 1.8 vCPU-hours."]}}